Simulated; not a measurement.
{"material": "amorphous SiO₂/largely crystalline HfO₂ with an oxide layer of 50% Ge and 50% Mo", "family": "dipole layers between amorphous silica and largely crystalline hafnia", "design": {"dopant": "Mo", "codopant": "Ge", "share": 50}, "added_cations_1e14_per_cm2": {"Ge": 3.63, "Mo": 3.63}, "method": "Learned potentials made this structure. NEP89 quenched the two films, and PET-MAD relaxed them, and then, with every mass set to 25 u, melted the middle of the stack at 5000 K, held it at 3200 K for 4.5 ps, cooled it to 1400 K in 9 ps and then to 100 K, and relaxed it. r²SCAN at 500 eV (PAW, Γ point, dipole correction) then relaxed it for up to 12 steps, towards 0.12 eV/Å. Atoms tagged 0 stayed where the potentials put them, and those tagged 2 moved as one body. The undoped stacks' and crystalline oxides' values were calculated beforehand in the DFT code, with the same PAW files. A threshold shift is the vacuum step of a blank, which is the same stack with a layer of HfO₂, less this stack's.", "check_against_measurements": "This method missed its check: for six elements, differences between mean shifts were 0.32 V off, where 0.25 was allowed and predicting no change gives 0.44. That supports a large change's direction, and not its size. The other quantities are unchecked. No measured shift was compared for Ge. No measured shift was compared for Mo.", "limits": "There is no silicon channel, gate metal or fixed charge, and the layer was put at the interface by hand. The potentials have no explicit long-range electrostatics. PET-MAD's energies favour large dipoles more than r²SCAN's do, so it probably exaggerates differences between layers. The slab's free faces can set its gap. The melt's height is fixed by an assumed volume for each oxide, which the added thickness mostly repeats.", "note": "This is one small glass. Its step scatters from glass to glass by 0.6 to 1.2 V, depending on the layer, so only the mean of many is a prediction. A state's shares are as the DFT code divides it among the atoms, and another division would give other shares.", "zero_of_the_shifts": "The blank only adds HfO₂ to HfO₂, which should shift nothing, yet its vacuum step lies 0.26 ± 0.05 V from that of the stack with no layer, for an unknown cause. So the zero of these shifts is unsure by about that much, and those from the blank were mostly more negative than the measured ones.", "threshold_shift_of_all_cells_V": {"mean": -0.362, "standard_error": 0.067, "cells": 127, "mean_from_the_stack_with_no_layer": -0.097}, "r2SCAN": {"vacuum_step_hafnia_less_silica_eV": -1.04, "slab_gap_eV": 2.232, "highest_filled_state_shares": {"O": 0.95, "Si": 0.0, "Hf": 0.05, "Mo": 0.0, "Ge": 0.0}, "lowest_empty_state_shares": {"O": 0.36, "Si": 0.02, "Hf": 0.0, "Mo": 0.6, "Ge": 0.02}, "threshold_shift_V": -0.062, "largest_force_left_eV_per_angstrom": 0.085, "dopants": {"Ge": {"effective_coordination_number": 3.96, "oxygen_bond_angstrom": 1.739, "share_of_its_oxygens_on_Si": 0.33, "share_of_its_oxygens_on_Hf": 0.27}, "Mo": {"effective_coordination_number": 4.03, "oxygen_bond_angstrom": 1.786, "share_of_its_oxygens_on_Si": 0.33, "share_of_its_oxygens_on_Hf": 0.22}}, "Si_O_Si_bridges": 42, "oxygens_on_one_Si": 13, "O_O_bonds": 0}, "structure_from_the_learned_potentials": {"cell_angstrom": [10.5, 10.5, 30.0], "elements": "O Si O Si O O Si Si O Si O Si O O O O Si O O O O Si Si O O O Si O O O O O Si O O O O Si O O O O Si O O Si Si Si O O O Si O O Si O O O O O O Si Si O O O O O Si Si Si Si O O O O O Hf O Hf O Hf O O O O Hf O O O Hf O O O Hf Hf O O O O O Hf O O O Hf O O O O O Hf Hf Hf Hf Hf Hf O O Hf O O O O Hf Hf O Hf O O Hf O Hf O O O O Hf Hf Hf O O O O Mo Mo O O O O O Mo Ge Ge Ge O O O O Ge O O Mo O O O O O O O O O", "tags": "1100011110000011101010000110011010101000100101000000110010011111111111001212111211112212122112111112212212221221121221222122121222221111221212111111111111111111111111111111", "positions_angstrom": [[5.193, 0.984, 11.373], [10.176, 0.987, 14.033], [5.775, 4.204, 5.556], [0.482, 7.724, 6.199], [7.397, 4.171, 7.566], [3.106, 3.815, 9.945], [5.792, 0.934, 9.859], [3.658, 0.778, 11.87], [6.24, 10.313, 14.087], [7.151, 4.893, 6.119], [1.87, 5.605, 8.434], [2.647, 4.184, 8.445], [4.549, 8.046, 6.457], [10.038, 4.964, 7.43], [6.587, 2.337, 9.567], [9.511, 5.506, 12.472], [5.731, 7.225, 9.864], [0.224, 9.252, 5.654], [7.292, 7.773, 9.881], [6.677, 8.81, 7.57], [4.526, 0.381, 8.94], [1.114, 0.074, 6.107], [10.056, 5.0, 5.799], [2.691, 8.866, 8.36], [0.391, 0.531, 7.475], [1.292, 4.396, 11.752], [2.207, 3.204, 11.115], [0.072, 7.45, 7.774], [1.223, 1.496, 5.326], [10.259, 5.788, 9.973], [6.336, 6.254, 16.208], [8.544, 4.627, 5.295], [3.644, 9.607, 9.491], [0.797, 4.043, 5.319], [3.059, 2.28, 12.112], [3.434, 2.932, 5.61], [8.758, 5.716, 14.95], [5.918, 7.465, 7.088], [4.088, 4.281, 7.709], [10.306, 6.548, 5.317], [8.441, 3.467, 14.009], [8.363, 1.619, 7.66], [0.286, 5.98, 8.455], [9.488, 3.398, 10.954], [2.669, 10.062, 6.16], [8.411, 5.012, 13.55], [9.507, 0.617, 8.283], [7.537, 9.067, 8.915], [5.611, 6.534, 8.38], [2.092, 7.518, 6.147], [8.942, 9.605, 8.388], [4.738, 3.371, 6.513], [8.716, 0.327, 14.198], [9.588, 0.991, 9.861], [7.131, 2.637, 8.05], [1.788, 3.089, 7.572], [9.037, 8.284, 14.104], [5.706, 2.26, 7.283], [6.842, 6.506, 6.151], [6.952, 5.325, 12.984], [4.669, 8.447, 9.988], [10.223, 1.942, 10.955], [5.924, 6.517, 12.718], [5.444, 6.326, 11.178], [4.789, 6.498, 13.899], [8.24, 9.839, 11.842], [6.905, 10.307, 9.718], [1.205, 2.181, 10.38], [6.94, 7.18, 17.588], [10.274, 4.795, 11.258], [1.808, 2.898, 5.935], [3.081, 8.616, 6.795], [7.237, 3.16, 19.077], [2.026, 8.989, 24.701], [5.503, 2.726, 20.836], [5.526, 8.987, 24.697], [1.93, 9.583, 17.204], [0.243, 6.875, 20.587], [9.134, 8.088, 20.59], [3.777, 2.59, 24.263], [2.079, 2.678, 20.858], [3.795, 1.553, 20.577], [5.32, 3.364, 14.431], [1.87, 5.431, 20.88], [3.779, 4.059, 22.872], [7.278, 4.058, 22.881], [2.2, 4.118, 19.293], [2.035, 6.546, 24.646], [9.957, 5.928, 18.812], [0.276, 4.062, 22.885], [7.275, 2.585, 24.268], [4.516, 1.044, 15.897], [5.306, 3.761, 17.14], [9.025, 6.545, 24.653], [3.771, 6.872, 20.593], [0.322, 1.656, 20.608], [1.42, 1.702, 17.193], [3.775, 8.222, 19.1], [5.649, 8.209, 17.253], [2.03, 3.738, 24.693], [7.28, 1.333, 22.682], [5.468, 9.415, 19.326], [3.784, 6.587, 22.687], [0.268, 1.336, 22.687], [7.215, 0.275, 19.021], [5.529, 5.176, 23.169], [0.274, 9.308, 22.888], [7.279, 6.586, 22.691], [3.842, 0.196, 19.058], [3.775, 9.307, 22.881], [9.024, 3.736, 24.701], [5.462, 4.161, 19.336], [9.041, 4.096, 19.161], [3.777, 7.838, 24.274], [2.155, 9.432, 19.393], [0.276, 7.841, 24.281], [9.026, 5.177, 23.177], [8.931, 5.451, 20.969], [5.527, 1.293, 24.633], [7.276, 7.838, 24.277], [3.775, 1.332, 22.682], [8.932, 0.207, 20.98], [7.278, 9.305, 22.883], [5.528, 6.543, 24.647], [8.936, 9.681, 19.21], [0.274, 2.589, 24.271], [5.538, 0.162, 21.011], [5.527, 10.421, 23.164], [0.278, 6.588, 22.696], [9.024, 8.989, 24.705], [2.025, 10.425, 23.17], [5.524, 3.735, 24.694], [7.315, 6.853, 20.592], [8.38, 7.655, 16.921], [7.305, 8.257, 18.966], [0.327, 3.195, 19.169], [2.024, 1.297, 24.638], [9.024, 10.425, 23.171], [7.257, 1.648, 20.57], [2.029, 5.178, 23.171], [9.068, 3.967, 17.099], [9.022, 1.294, 24.644], [0.841, 7.862, 18.742], [5.69, 5.434, 21.012], [5.584, 2.586, 15.892], [0.768, 0.251, 16.611], [6.64, 7.956, 12.933], [0.412, 7.164, 16.016], [2.129, 0.179, 21.056], [9.026, 2.692, 20.752], [1.989, 7.992, 20.914], [7.751, 9.44, 13.377], [8.81, 3.059, 15.696], [0.672, 6.489, 17.612], [9.263, 7.26, 15.489], [3.858, 5.466, 19.205], [6.933, 5.89, 18.71], [10.208, 2.092, 15.249], [5.574, 7.98, 20.797], [4.586, 10.305, 14.639], [0.342, 0.086, 19.294], [3.548, 6.312, 16.422], [4.793, 7.124, 15.698], [7.326, 2.088, 16.024], [4.062, 8.795, 15.29], [3.801, 2.942, 19.023], [0.821, 0.022, 14.697], [3.539, 0.076, 13.311], [2.905, 10.269, 10.802], [9.611, 10.272, 17.182], [10.372, 1.392, 12.488], [1.668, 5.113, 17.621]]}, "structure_after_r2SCAN": {"cell_angstrom": [10.5, 10.5, 30.0], "elements": "O Si O Si O O Si Si O Si O Si O O O O Si O O O O Si Si O O O Si O O O O O Si O O O O Si O O O O Si O O Si Si Si O O O Si O O Si O O O O O O Si Si O O O O O Si Si Si Si O O O O O Hf O Hf O Hf O O O O Hf O O O Hf O O O Hf Hf O O O O O Hf O O O Hf O O O O O Hf Hf Hf Hf Hf Hf O O Hf O O O O Hf Hf O Hf O O Hf O Hf O O O O Hf Hf Hf O O O O Mo Mo O O O O O Mo Ge Ge Ge O O O O Ge O O Mo O O O O O O O O O", "tags": "1100011110000011101010000110011010101000100101000000110010011111111111001212111211112212122112111112212212221221121221222122121222221111221212111111111111111111111111111111", "positions_angstrom": [[5.191, 1.004, 11.363], [10.245, 0.75, 13.94], [5.775, 4.204, 5.556], [0.482, 7.724, 6.199], [7.397, 4.171, 7.566], [3.128, 3.802, 9.936], [5.812, 0.92, 9.868], [3.67, 0.755, 11.873], [6.318, 9.97, 13.729], [7.151, 4.893, 6.119], [1.87, 5.605, 8.434], [2.647, 4.184, 8.445], [4.549, 8.046, 6.457], [10.038, 4.964, 7.43], [6.604, 2.322, 9.562], [9.523, 5.441, 12.488], [5.735, 7.212, 9.862], [0.224, 9.252, 5.654], [7.294, 7.752, 9.853], [6.677, 8.81, 7.57], [4.563, 0.355, 8.932], [1.114, 0.074, 6.107], [10.056, 5.0, 5.799], [2.691, 8.866, 8.36], [0.391, 0.531, 7.475], [1.322, 4.381, 11.738], [2.228, 3.185, 11.104], [0.072, 7.45, 7.774], [1.223, 1.496, 5.326], [10.258, 5.748, 9.968], [6.214, 5.785, 16.253], [8.544, 4.627, 5.295], [3.66, 9.598, 9.49], [0.797, 4.043, 5.319], [3.034, 2.237, 12.117], [3.434, 2.932, 5.61], [8.325, 5.578, 14.786], [5.918, 7.465, 7.088], [4.088, 4.281, 7.709], [10.306, 6.548, 5.317], [8.622, 3.265, 13.902], [8.363, 1.619, 7.66], [0.286, 5.98, 8.455], [9.527, 3.345, 10.993], [2.669, 10.062, 6.16], [8.36, 4.771, 13.403], [9.507, 0.617, 8.283], [7.537, 9.067, 8.915], [5.611, 6.534, 8.38], [2.092, 7.518, 6.147], [8.942, 9.605, 8.388], [4.738, 3.371, 6.513], [8.755, 0.13, 13.98], [9.599, 0.972, 9.857], [7.131, 2.637, 8.05], [1.788, 3.089, 7.572], [9.186, 8.111, 14.305], [5.706, 2.26, 7.283], [6.842, 6.506, 6.151], [6.943, 4.881, 12.654], [4.678, 8.438, 9.995], [10.276, 1.894, 10.947], [6.005, 6.189, 12.651], [5.434, 6.277, 11.138], [4.878, 6.093, 13.829], [8.533, 9.235, 11.768], [6.931, 10.286, 9.779], [1.229, 2.189, 10.324], [6.899, 6.702, 17.553], [10.301, 4.761, 11.26], [1.808, 2.898, 5.935], [3.081, 8.616, 6.795], [7.274, 2.644, 18.99], [2.037, 8.425, 24.612], [5.525, 2.184, 20.752], [5.537, 8.423, 24.608], [1.953, 9.025, 17.046], [0.296, 6.336, 20.495], [9.173, 7.529, 20.431], [3.788, 2.025, 24.174], [2.085, 2.125, 20.765], [3.804, 1.01, 20.492], [5.405, 3.01, 14.35], [1.884, 4.876, 20.793], [3.79, 3.495, 22.783], [7.289, 3.494, 22.792], [2.214, 3.554, 19.197], [2.046, 5.982, 24.556], [10.101, 5.324, 18.779], [0.287, 3.498, 22.795], [7.287, 2.021, 24.178], [4.773, 0.616, 15.831], [5.318, 3.334, 17.084], [9.037, 5.981, 24.563], [3.783, 6.33, 20.512], [0.34, 1.071, 20.511], [1.42, 1.142, 17.122], [3.813, 7.674, 19.012], [5.7, 7.842, 17.145], [2.041, 3.174, 24.604], [7.291, 0.769, 22.592], [5.465, 8.891, 19.263], [3.796, 6.023, 22.598], [0.28, 0.772, 22.597], [7.234, -0.235, 18.915], [5.54, 4.612, 23.08], [0.285, 8.743, 22.798], [7.29, 6.021, 22.601], [3.832, -0.341, 18.965], [3.786, 8.743, 22.791], [9.035, 3.172, 24.612], [5.481, 3.629, 19.268], [9.082, 3.562, 19.126], [3.789, 7.274, 24.185], [2.175, 8.878, 19.267], [0.287, 7.277, 24.192], [9.037, 4.613, 23.088], [8.924, 4.896, 20.874], [5.538, 0.729, 24.544], [7.287, 7.273, 24.188], [3.786, 0.768, 22.592], [8.95, -0.355, 20.869], [7.289, 8.741, 22.794], [5.539, 5.979, 24.558], [8.93, 9.139, 19.08], [0.286, 2.025, 24.182], [5.551, -0.369, 20.924], [5.538, 9.857, 23.075], [0.289, 6.024, 22.606], [9.035, 8.424, 24.616], [2.036, 9.86, 23.081], [5.535, 3.171, 24.605], [7.313, 6.332, 20.532], [8.398, 7.15, 16.988], [7.256, 7.753, 18.944], [0.332, 2.598, 19.061], [2.035, 0.733, 24.549], [9.036, 9.861, 23.082], [7.28, 1.112, 20.481], [2.04, 4.614, 23.082], [9.124, 3.736, 16.996], [9.033, 0.73, 24.555], [0.966, 7.243, 18.598], [5.699, 4.894, 20.937], [5.706, 2.231, 15.805], [0.792, -0.294, 16.49], [6.877, 7.503, 13.038], [0.354, 6.429, 15.896], [2.131, -0.373, 20.954], [9.052, 2.137, 20.69], [2.007, 7.468, 20.822], [7.936, 9.077, 13.314], [8.924, 2.818, 15.59], [0.749, 5.851, 17.502], [9.225, 6.847, 15.502], [3.862, 4.915, 19.136], [6.899, 5.406, 18.662], [10.292, 1.82, 15.17], [5.568, 7.448, 20.752], [4.748, 9.997, 14.47], [0.357, -0.497, 19.178], [3.417, 6.131, 16.272], [4.795, 6.768, 15.606], [7.468, 1.816, 15.909], [4.228, 8.463, 15.049], [3.824, 2.395, 18.938], [0.824, -0.312, 14.568], [3.603, 0.026, 13.306], [2.916, 10.26, 10.793], [9.626, 9.723, 17.05], [10.5, 1.255, 12.427], [1.754, 4.482, 17.464]]}, "run_times": ["melt and quench of 2 cells with the learned potential PET-MAD, 64 runs (172 atoms): 2,213 to 8,244 s each on 4 vCPUs (AMD EPYC, Intel Xeon).", "r²SCAN relaxation, 128 runs (172 atoms): 115 to 1,035 s each on 16 vCPUs (AMD EPYC, Intel Xeon).", "HSE06 single point, 4 runs (172 atoms): 483 to 725 s each on 16 vCPUs (AMD EPYC, Intel Xeon)."]}